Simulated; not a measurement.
{"formula": "BaAu2SiSe4", "space_group": "I222", "property": "infrared spectrum", "method": {"name": "r²SCAN+rVV10, from the harmonic vibrations at Γ and the Born charges, with the response to a field in r²SCAN", "program": "dft", "known_error": "In our tests of r²SCAN on 200 measured infrared and Raman lines of 41 crystals, half of the frequencies were within 1.6% and nine in ten within 7%, soft ones worst, but no intensity was compared with a measurement."}, "notes": ["By symmetry, the optical modes are 4A, seen in Raman spectra alone; and 5B1 + 6B2 + 6B3, seen in both Raman and infrared spectra.", "Only a few kinds of bond are examined in naming a mode's motion, so it may also stretch others.", "The lines are at their harmonic, transverse frequencies. Stability away from Γ wasn't calculated. Intensities are areas, averaged over directions and for a mole of the formula as it's written. A relative one has the largest as 100, and is null where symmetry forbids the line. Brackets give the direction of the field that is absorbed. Only the main shares of the kinetic energy are given.", "The values leave out spin–orbit coupling."], "caution": "The crystal's structure or ground state is in some doubt; see the notes after the results.", "structure": {"cell": {"a": 6.599, "b": 7.921, "c": 8.252}, "sites": [["Ba", "2a", 0, 0, 0], ["Au", "4j", 0, 0.5, 0.1762], ["Si", "2c", 0, 0, 0.5], ["Se", "8k", 0.1929, 0.1739, 0.6605]], "relaxed_in": "r²SCAN+rVV10", "starting_structure": "a calculated one, made by putting other elements into a structure from the Materials Project or the Crystallography Open Database and relaxing it with the learned potential PET-OMat"}, "values": {"infrared_active_lines": 17, "strongest_line_cm-1": 382, "its_intensity_km_per_mol": 489, "total_intensity_km_per_mol": 1312, "highest_polar_longitudinal_frequency_cm-1": 421, "lines": [{"frequency_cm-1": 28, "symmetry": "B3 (∥ a)", "relative_intensity": 3, "raman_active": true, "kinetic_energy": "Ba 50%, Se 30%, Au 19%"}, {"frequency_cm-1": 29, "symmetry": "B2 (∥ b)", "relative_intensity": 4, "raman_active": true, "kinetic_energy": "Ba 49%, Se 26%, Au 25%"}, {"frequency_cm-1": 47, "symmetry": "B3 (∥ a)", "relative_intensity": 0, "raman_active": true, "kinetic_energy": "Au 85%"}, {"frequency_cm-1": 57, "symmetry": "B1 (∥ c)", "relative_intensity": 1, "raman_active": true, "kinetic_energy": "Au 51%, Ba 32%, Se 16%"}, {"frequency_cm-1": 65, "symmetry": "B2 (∥ b)", "relative_intensity": 2, "raman_active": true, "kinetic_energy": "Au 78%, Se 20%"}, {"frequency_cm-1": 82, "symmetry": "A", "relative_intensity": null, "raman_active": true, "kinetic_energy": "Au 100%"}, {"frequency_cm-1": 82, "symmetry": "B2 (∥ b)", "relative_intensity": 9, "raman_active": true, "kinetic_energy": "Se 55%, Ba 17%, Au 17%"}, {"frequency_cm-1": 104, "symmetry": "B1 (∥ c)", "relative_intensity": 14, "raman_active": true, "kinetic_energy": "Se 45%, Ba 44%"}, {"frequency_cm-1": 104, "symmetry": "B3 (∥ a)", "relative_intensity": 8, "raman_active": true, "kinetic_energy": "Se 76%, Ba 21%"}, {"frequency_cm-1": 111, "symmetry": "B2 (∥ b)", "relative_intensity": 6, "raman_active": true, "kinetic_energy": "Se 80%, Ba 17%"}, {"frequency_cm-1": 122, "symmetry": "A", "relative_intensity": null, "raman_active": true, "kinetic_energy": "Se 100%"}, {"frequency_cm-1": 140, "symmetry": "B3 (∥ a)", "relative_intensity": 0, "raman_active": true, "kinetic_energy": "Se 74%"}, {"frequency_cm-1": 152, "symmetry": "B1 (∥ c)", "relative_intensity": 13, "raman_active": true, "kinetic_energy": "Se 87%"}, {"frequency_cm-1": 187, "symmetry": "B1 (∥ c)", "relative_intensity": 1, "raman_active": true, "kinetic_energy": "Se 100%", "motion": "stretches Au–Se"}, {"frequency_cm-1": 190, "symmetry": "A", "relative_intensity": null, "raman_active": true, "kinetic_energy": "Se 100%", "motion": "stretches Au–Se"}, {"frequency_cm-1": 213, "symmetry": "A", "relative_intensity": null, "raman_active": true, "kinetic_energy": "Se 100%"}, {"frequency_cm-1": 219, "symmetry": "B3 (∥ a)", "relative_intensity": 12, "raman_active": true, "kinetic_energy": "Se 64%, Au 36%", "motion": "stretches Au–Se"}, {"frequency_cm-1": 227, "symmetry": "B2 (∥ b)", "relative_intensity": 4, "raman_active": true, "kinetic_energy": "Se 66%, Au 33%", "motion": "stretches Au–Se"}, {"frequency_cm-1": 382, "symmetry": "B3 (∥ a)", "relative_intensity": 100, "raman_active": true, "kinetic_energy": "Si 82%, Se 17%", "motion": "stretches Si–Se"}, {"frequency_cm-1": 403, "symmetry": "B1 (∥ c)", "relative_intensity": 59, "raman_active": true, "kinetic_energy": "Si 84%, Se 16%", "motion": "stretches Si–Se"}, {"frequency_cm-1": 414, "symmetry": "B2 (∥ b)", "relative_intensity": 32, "raman_active": true, "kinetic_energy": "Si 83%, Se 17%", "motion": "stretches Si–Se"}]}, "ground_state": {"method": "r²SCAN+rVV10", "program": "dft", "energy_above_hull_meV_per_atom": 26, "magnetic_order": "none"}, "notes_on_the_results": {"notes": ["The Born charges, as means over directions and each element's atoms, are 2.89 for Ba, 0.49 for Au, 2.52 for Si and −1.60 for Se. A line's dipole needn't follow from the mean Born charges, since their principal values run from 2.23 to 3.39 for Ba, from −0.02 to 1.06 for Au, from 1.64 to 3.29 for Si and from −2.13 to −1.22 for Se.", "The remaining notes are on the crystal's structure and ground state.", "At its size, the gap in r²SCAN+rVV10 is typically 20 to 40% too narrow, by our tests, and can be under half the real one."]}, "run_times": {"this_property": ["r²SCAN+rVV10 finite-difference Γ-point phonons with their ground state (8 atoms, 96 k-points): 2.3 min on 4 vCPUs (Intel Xeon 6975P-C).", "r²SCAN+rVV10 finite-difference Γ-point phonons with their ground state (8 atoms, 384 k-points): 2.2 min on 16 vCPUs (AMD EPYC).", "r²SCAN DFPT permittivity and Born charges with their ground state (8 atoms, 96 k-points, further k-points of its own for the field's response): 1.8 min on 4 vCPUs (Intel Xeon 6975P-C).", "Together these used 51 vCPU-minutes."]}}